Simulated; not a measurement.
{"material": "amorphous Si₈₆C₁₄ at 2.431 g/cm³", "family": "covalent amorphous films", "design": {"base": "Si", "second": "C", "second_percent": 14, "third": null, "third_percent": 0, "fourth": null, "fourth_percent": 0, "packing": 102}, "nominal_atomic_percent": {"C": 14.0, "Si": 86.0}, "method": "One cell of this glass, which learned potentials quenched from the melt and DFT then relaxed. One cell's values scatter about the glass's. Springs hindered gas molecules from forming while it was hot, and where there is Si they also hinder any O from bonding to C or H. The density is an input. So fast a quench leaves far more dangling bonds than a real film has, and the composition may really crystallise or unmix. VASP then calculated the cells in r²SCAN+rVV10 at one k-point, without spin. A learned potential proposes how the ions follow a strain or a field, and directions in which it slides are pinned. That can leave one cell's modulus a fifth too high. The moduli are Voigt's averages, an upper bound. Neighbours are counted within 0.4 Å of the sum of their covalent radii but not across four-membered rings, and their means are over the atoms other than hydrogen. The mean bond length averages each kind of bond's median, and leaves out bonds to hydrogen. The formation energy is from the elements' crystals and molecules, with no correction. The electrons' responses are plain r²SCAN's. The spectrum is of independent electrons on a finer mesh, with the empty bands raised by HSE06's shift. The index is at 633 nm, from ε∞ in a finite field, with that spectrum's dispersion.", "check_against_measurements": {"summary": "Against measurements on deposited films, at their measured densities, this method's mean error, and its root-mean-square error in a change, were: Young's modulus 15% high and 31% (9 cases, and 4 with no value); index 31% high and 76% (10 cases, and 7 with no value); dielectric constant κ 4% low and 23% (13 cases, and 1 with no value). Over amorphous materials of all sorts, they were 1% high and 2% for 50 bond lengths, and 1% high and 13% for 53 coordination numbers. The index did no better than predicting no change. No formation energy or thermal conductivity was compared.", "properties": {"Young's modulus": {"bar": "missed, with an error in a change of 31%, against a bar of 22% and 143% for predicting no change", "least_change_taken_as_resolved": "37%"}, "dielectric constant κ": {"bar": "missed, with an error in a change of 23%, against a bar of 15% and 40% for predicting no change", "least_change_taken_as_resolved": "27%"}, "mean bond length": {"bar": "missed, with an error in a change of 2.7% among films, against a bar of 2% and 22% for predicting no change", "least_change_taken_as_resolved": "4%"}, "mean coordination number": {"bar": "missed, with an error in a change of 13% (15% among films), against a bar of 10% and 69% for predicting no change", "least_change_taken_as_resolved": "17%"}}, "failed": {"refractive index": "an error in a change of 76%, against a bar of 3.5% and 18% for predicting no change"}}, "atoms_in_the_cell": {"C": 14, "Si": 86}, "density_g_per_cm3": 2.431, "youngs_modulus_gpa": 141.687, "mean_coordination": 3.98, "mean_bond_length_angstrom": 2.232, "formation_energy_ev_per_atom": 0.238, "pressure_gpa": -1.249, "bulk_modulus_gpa": 83.853, "shear_modulus_gpa": 58.146, "electronic_dielectric_constant": 13.776, "hse06_gap_between_levels_at_gamma_ev": 0.96, "failures": [], "structure_from_the_learned_potential": {"cubic_cell_side_angstrom": 12.084, "positions_angstrom": {"C": [[11.625, 4.551, 6.026], [1.168, 10.896, 0.729], [0.424, 8.874, 5.538], [0.882, 6.707, 7.664], [8.503, 7.061, 2.736], [1.658, 8.558, 2.62], [12.075, 11.104, 3.455], [11.255, 9.22, 8.549], [9.683, 9.443, 4.402], [11.294, 6.782, 3.66], [2.02, 6.211, 4.706], [11.078, 11.557, 6.376], [10.867, 9.008, 1.605], [10.13, 7.145, 6.545]], "Si": [[2.463, 4.736, 3.535], [0.308, 5.673, 9.141], [10.074, 1.037, 5.845], [9.78, 8.359, 9.556], [9.306, 3.185, 2.718], [11.337, 3.98, 7.867], [6.155, 10.617, 7.968], [6.74, 4.429, 4.601], [10.125, 10.412, 7.588], [3.378, 3.004, 4.908], [6.34, 4.324, 6.897], [5.069, 8.515, 1.138], [9.871, 2.896, 10.943], [7.093, 7.747, 6.263], [4.085, 5.887, 10.492], [4.325, 9.708, 11.262], [3.036, 4.062, 6.971], [1.759, 7.791, 0.867], [0.987, 9.633, 9.291], [7.92, 1.715, 11.529], [11.996, 1.811, 11.028], [0.39, 9.86, 2.134], [7.443, 5.215, 0.317], [2.137, 4.619, 10.205], [9.289, 3.292, 8.7], [7.442, 2.929, 1.364], [11.327, 10.304, 4.942], [2.592, 2.778, 8.874], [11.705, 7.971, 7.091], [9.22, 8.736, 6.051], [1.892, 9.689, 11.521], [3.813, 6.825, 5.056], [8.045, 11.554, 2.352], [10.817, 6.603, 10.67], [9.208, 1.004, 3.679], [2.63, 11.559, 1.815], [0.401, 1.996, 8.667], [7.434, 7.472, 1.088], [6.291, 1.145, 2.485], [4.574, 5.826, 7.032], [11.573, 2.675, 2.89], [4.34, 1.395, 9.699], [7.464, 11.569, 10.85], [1.243, 5.43, 6.294], [7.833, 9.973, 4.029], [11.145, 0.387, 2.504], [5.096, 11.868, 11.257], [6.087, 1.914, 6.705], [7.139, 7.681, 3.86], [11.578, 7.566, 0.543], [8.358, 1.5, 7.43], [4.289, 7.339, 8.752], [4.606, 0.244, 7.752], [3.756, 6.686, 0.536], [0.593, 0.294, 7.078], [8.225, 11.546, 8.577], [8.749, 5.285, 3.694], [1.683, 3.257, 12.014], [5.826, 2.767, 10.827], [0.886, 4.187, 1.917], [8.734, 7.019, 7.865], [2.18, 7.99, 8.112], [10.052, 8.115, 3.091], [4.437, 0.791, 1.166], [4.028, 9.173, 4.93], [5.762, 8.913, 9.566], [5.436, 6.046, 3.584], [2.143, 9.436, 6.262], [11.702, 11.91, 0.257], [10.493, 5.881, 5.193], [3.379, 9.438, 2.715], [9.791, 4.987, 0.007], [5.662, 2.315, 4.449], [11.286, 5.773, 1.959], [4.055, 2.975, 0.498], [1.551, 1.608, 5.368], [4.197, 4.924, 1.952], [2.34, 11.128, 7.838], [8.296, 9.28, 11.315], [6.158, 9.824, 5.791], [0.88, 7.591, 4.09], [9.807, 10.342, 0.734], [1.312, 0.316, 3.512], [11.637, 2.849, 5.202], [6.275, 4.975, 10.405], [7.756, 5.016, 8.582]]}}, "structure_relaxed_by_dft": {"cubic_cell_side_angstrom": 12.084, "positions_angstrom": {"C": [[11.627, 4.537, 6.029], [1.183, 10.902, 0.731], [0.414, 8.874, 5.54], [0.895, 6.701, 7.673], [8.514, 7.05, 2.737], [1.674, 8.552, 2.628], [0.013, 11.101, 3.467], [11.28, 9.226, 8.571], [9.668, 9.454, 4.404], [11.299, 6.778, 3.674], [2.024, 6.206, 4.71], [11.085, 11.572, 6.387], [10.873, 9.014, 1.615], [10.132, 7.144, 6.564]], "Si": [[2.462, 4.729, 3.536], [0.289, 5.684, 9.151], [10.065, 1.039, 5.836], [9.77, 8.367, 9.561], [9.316, 3.165, 2.681], [11.308, 3.987, 7.874], [6.163, 10.585, 7.982], [6.749, 4.436, 4.594], [10.137, 10.42, 7.606], [3.39, 3.006, 4.919], [6.341, 4.335, 6.888], [5.071, 8.521, 1.141], [9.853, 2.888, 10.937], [7.109, 7.757, 6.244], [4.084, 5.92, 10.485], [4.333, 9.677, 11.241], [3.04, 4.064, 6.98], [1.754, 7.776, 0.86], [1.032, 9.606, 9.336], [7.883, 1.729, 11.5], [11.985, 1.802, 11.028], [0.405, 9.851, 2.136], [7.438, 5.212, 0.304], [2.127, 4.654, 10.21], [9.265, 3.3, 8.702], [7.438, 2.949, 1.348], [11.321, 10.31, 4.948], [2.564, 2.8, 8.883], [11.716, 7.964, 7.1], [9.222, 8.743, 6.065], [1.927, 9.666, 11.539], [3.813, 6.835, 5.059], [8.019, 11.538, 2.334], [10.789, 6.592, 10.679], [9.229, 0.962, 3.654], [2.651, 11.551, 1.82], [0.376, 2.009, 8.665], [7.458, 7.469, 1.074], [6.273, 1.14, 2.442], [4.575, 5.832, 7.034], [11.575, 2.69, 2.891], [4.3, 1.406, 9.696], [7.409, 11.588, 10.85], [1.244, 5.421, 6.295], [7.81, 9.995, 4.037], [11.192, 0.406, 2.51], [5.029, 11.855, 11.227], [6.082, 1.918, 6.679], [7.125, 7.681, 3.839], [11.577, 7.561, 0.545], [8.345, 1.508, 7.42], [4.314, 7.37, 8.743], [4.633, 0.231, 7.778], [3.759, 6.684, 0.544], [0.594, 0.316, 7.092], [8.215, 11.553, 8.582], [8.771, 5.258, 3.699], [1.661, 3.269, 11.998], [5.794, 2.792, 10.783], [0.886, 4.187, 1.923], [8.724, 7.024, 7.869], [2.204, 7.98, 8.11], [10.057, 8.114, 3.102], [4.418, 0.794, 1.137], [4.03, 9.188, 4.935], [5.842, 8.881, 9.587], [5.425, 6.046, 3.583], [2.141, 9.418, 6.264], [11.699, 11.905, 0.27], [10.495, 5.886, 5.203], [3.396, 9.438, 2.718], [9.784, 4.957, 0.022], [5.682, 2.316, 4.423], [11.289, 5.781, 1.962], [4.046, 2.982, 0.49], [1.565, 1.614, 5.385], [4.185, 4.914, 1.953], [2.334, 11.132, 7.833], [8.278, 9.293, 11.311], [6.16, 9.835, 5.794], [0.883, 7.589, 4.093], [9.814, 10.328, 0.704], [1.364, 0.269, 3.559], [11.644, 2.831, 5.199], [6.254, 5.001, 10.397], [7.743, 5.037, 8.59]]}}, "run_times": ["melt and quenches on learned NEPs in LAMMPS, and an anneal on PET-MAD-S 1.6, 6 runs (100 atoms): 2,074 to 4,431 s each on 4 vCPUs (AMD EPYC, Intel Xeon).", "r²SCAN+rVV10 relaxation in VASP, 6 runs (100 atoms): 226 to 818 s each on 16 vCPUs (AMD EPYC, Intel Xeon).", "r²SCAN response to a field in VASP, with no result: 65 s on 16 vCPUs (AMD EPYC).", "r²SCAN+rVV10 elastic constants in VASP, 6 runs (100 atoms): 571 to 1,199 s each on 16 vCPUs (AMD EPYC, Intel Xeon).", "HSE06 levels in VASP, 4 runs (100 atoms): 91 to 153 s each on 16 vCPUs (AMD EPYC, Intel Xeon).", "r²SCAN optical spectrum in VASP, 4 runs (100 atoms): 408 to 530 s each on 16 vCPUs (AMD EPYC, Intel Xeon).", "r²SCAN response to a field in VASP, 3 runs (100 atoms): 971 to 2,398 s each on 16 vCPUs (AMD EPYC, Intel Xeon).", "r²SCAN+rVV10 force constants in VASP, 3 runs (100 atoms): 416 to 582 s each on 16 vCPUs (AMD EPYC, Intel Xeon)."]}